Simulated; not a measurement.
{"formula": "NaCuHfTe2S", "space_group": "Cmcm", "property": "Bader charges", "method": {"name": "r²SCAN, with Bader's analysis of the density", "program": "our DFT code", "known_error": "In our tests on over 100 crystals, our DFT code's and VASP's mean charges of an element differed by 0.01 e in the median, and by about 0.3 e at most, in perchlorates, where our DFT code's match a calculation with all the electrons."}, "notes": ["A Bader charge is not an oxidation state: in a salt it's usually smaller, and in an alloy it also counts how the atoms share the space.", "Our own script averages the atoms' charges, and gives any maximum of the density on a bond between two like atoms of a non-metal or metalloid to those atoms.", "The values leave out spin–orbit coupling.", "The remaining notes are on the crystal's structure and ground state.", "r²SCAN puts Cu's and Ag's filled d levels too high, so such a compound's gap is typically 0.6 to 1.1 eV too narrow, and can close."], "structure": {"cell": {"a": 3.965, "b": 14.624, "c": 10.033}, "sites": [["Na", "4c", 0, 0.2832, 0.25], ["Cu", "4c", 0, 0.527, 0.25], ["Hf", "4a", 0, 0, 0], ["Te", "8f", 0, 0.3606, 0.5514], ["S", "4c", 0, 0.9442, 0.25]], "relaxed_in": "r²SCAN", "starting_structure": "a calculated one from the Open Quantum Materials Database"}, "values": {"mean_charges_e": {"Na": 0.88, "Cu": 0.31, "Hf": 1.96, "Te": -0.97, "S": -1.21}, "mean_basin_volumes_Å3": {"Na": 10.6, "Cu": 13.6, "Hf": 14.0, "Te": 40.3, "S": 26.6}}, "ground_state": {"method": "r²SCAN", "program": "our DFT code", "energy_above_hull_meV_per_atom": 57, "magnetic_order": "none"}, "run_times": {"this_property": ["Our DFT code, r²SCAN single point with Bader charges (12 atoms, 320 k-points): 16 s on 16 vCPUs (Intel Xeon)."]}}